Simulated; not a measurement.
{"formula": "Hf6Rh7Ga16", "space_group": "Fm-3m", "property": "shifts of the vibrations at Γ with pressure", "method": {"name": "harmonic modes at Γ, from force constants by perturbation theory in r²SCAN, in cells with 2% less and more volume, with the shape and atoms relaxed", "program": "The DFT code, with our own scripts for the modes and their slopes", "known_error": "In our only test on a metal, Sb, the slope was nearly twice the measured one, while in 14 insulators without moments, half of 62 measured slopes, all under 10 cm⁻¹ per GPa, were met within 0.4."}, "notes": ["A Grüneisen parameter is −d ln ν/d ln V, and a slope is that times the frequency over the bulk modulus, both at zero pressure and 0 K.", "Under 50 cm⁻¹ neither a Grüneisen parameter nor a slope counts as a value, since a small error in the forces can change them much.", "In our tests, two codes' Grüneisen parameters differed by up to 0.15 for lines above 170 cm⁻¹, and mostly by up to 0.4 for those from 90 to 150, and none under 90 was compared. For a line near 90 cm⁻¹ that pressure softens fast, they were −5.9 and −4.4.", "In our tests on 20 non-magnetic metals in r²SCAN, 1.5 times the k-points along each axis changed the highest line's Grüneisen parameter by 3% or less in 18, and by 10 and 14% in the other two.", "The k-points can move a metal's low modes far: in our tests a denser mesh raised one by half in one metal, and made a large imaginary one real in another.", "The values leave out spin–orbit coupling."], "caution": "Some of these results are doubtful; see the notes after them.", "structure": {"cell": {"a": 12.248}, "sites": [["Hf", "24e", 0.3091, 0, 0], ["Rh", "4a", 0, 0, 0], ["Rh", "24d", 0, 0.25, 0.25], ["Ga", "32f", 0.1224, 0.1224, 0.1224], ["Ga", "32f", 0.3442, 0.3442, 0.3442]], "relaxed_in": "r²SCAN", "starting_structure": "a calculated one from the Materials Project"}, "values": {"highest_mode_slope_cm-1_per_GPa": 3.2, "highest_mode_gruneisen_parameter": 1.9, "least_gruneisen_parameter_of_modes_from_50_cm-1": 1.06, "modes": [{"frequency_cm-1": 16, "symmetry": "Eg", "allowed_in": "Raman", "gruneisen_parameter": null, "slope_cm-1_per_GPa": null, "kinetic_energy_and_motion": "Hf 98%"}, {"frequency_cm-1": 30, "symmetry": "T2u", "allowed_in": "neither Raman nor infrared", "gruneisen_parameter": null, "slope_cm-1_per_GPa": null, "kinetic_energy_and_motion": "Rh 78%, Ga 21%"}, {"frequency_cm-1": 32, "symmetry": "T1u", "allowed_in": "infrared", "gruneisen_parameter": null, "slope_cm-1_per_GPa": null, "kinetic_energy_and_motion": "Rh 66%, Ga 19%, Hf 15%"}, {"frequency_cm-1": 75, "symmetry": "T2u", "allowed_in": "neither Raman nor infrared", "gruneisen_parameter": 2.8, "slope_cm-1_per_GPa": 1.4, "kinetic_energy_and_motion": "Hf 42%, Ga 31%, Rh 27%"}, {"frequency_cm-1": 81, "symmetry": "T1u", "allowed_in": "infrared", "gruneisen_parameter": 2.0, "slope_cm-1_per_GPa": 1.1, "kinetic_energy_and_motion": "Hf 80%"}, {"frequency_cm-1": 86, "symmetry": "T2g", "allowed_in": "Raman", "gruneisen_parameter": 1.8, "slope_cm-1_per_GPa": 1.0, "kinetic_energy_and_motion": "Hf 63%, Ga 37%"}, {"frequency_cm-1": 88, "symmetry": "A1g", "allowed_in": "Raman", "gruneisen_parameter": 2.1, "slope_cm-1_per_GPa": 1.2, "kinetic_energy_and_motion": "Hf 88%"}, {"frequency_cm-1": 103, "symmetry": "Eu", "allowed_in": "neither Raman nor infrared", "gruneisen_parameter": 1.6, "slope_cm-1_per_GPa": 1.1, "kinetic_energy_and_motion": "Rh 64%, Ga 36%"}, {"frequency_cm-1": 117, "symmetry": "T1g", "allowed_in": "neither Raman nor infrared", "gruneisen_parameter": 2.0, "slope_cm-1_per_GPa": 1.5, "kinetic_energy_and_motion": "Hf 85%, Ga 15%"}, {"frequency_cm-1": 120, "symmetry": "T1u", "allowed_in": "infrared", "gruneisen_parameter": 2.4, "slope_cm-1_per_GPa": 1.8, "kinetic_energy_and_motion": "Rh 68%, Ga 17%, Hf 16%"}, {"frequency_cm-1": 125, "symmetry": "Eu", "allowed_in": "neither Raman nor infrared", "gruneisen_parameter": 2.5, "slope_cm-1_per_GPa": 2.1, "kinetic_energy_and_motion": "Ga 99%"}, {"frequency_cm-1": 126, "symmetry": "T1g", "allowed_in": "neither Raman nor infrared", "gruneisen_parameter": 2.7, "slope_cm-1_per_GPa": 2.2, "kinetic_energy_and_motion": "Ga 100%"}, {"frequency_cm-1": 127, "symmetry": "T1u", "allowed_in": "infrared", "gruneisen_parameter": 1.5, "slope_cm-1_per_GPa": 1.2, "kinetic_energy_and_motion": "Rh 48%, Ga 33%, Hf 19%"}, {"frequency_cm-1": 134, "symmetry": "A2u", "allowed_in": "neither Raman nor infrared", "gruneisen_parameter": 2.1, "slope_cm-1_per_GPa": 1.8, "kinetic_energy_and_motion": "Ga 100%"}, {"frequency_cm-1": 143, "symmetry": "T2g", "allowed_in": "Raman", "gruneisen_parameter": 2.3, "slope_cm-1_per_GPa": 2.1, "kinetic_energy_and_motion": "Ga 96%"}, {"frequency_cm-1": 144, "symmetry": "T2u", "allowed_in": "neither Raman nor infrared", "gruneisen_parameter": 1.6, "slope_cm-1_per_GPa": 1.5, "kinetic_energy_and_motion": "Hf 39%, Rh 38%, Ga 23%"}, {"frequency_cm-1": 152, "symmetry": "T1u", "allowed_in": "infrared", "gruneisen_parameter": 2.5, "slope_cm-1_per_GPa": 2.5, "kinetic_energy_and_motion": "Ga 70%, Rh 29%"}, {"frequency_cm-1": 155, "symmetry": "Eg", "allowed_in": "Raman", "gruneisen_parameter": 2.2, "slope_cm-1_per_GPa": 2.2, "kinetic_energy_and_motion": "Ga 98%"}, {"frequency_cm-1": 163, "symmetry": "A1g", "allowed_in": "Raman", "gruneisen_parameter": 1.6, "slope_cm-1_per_GPa": 1.6, "kinetic_energy_and_motion": "Ga 88%"}, {"frequency_cm-1": 165, "symmetry": "T2g", "allowed_in": "Raman", "gruneisen_parameter": 2.1, "slope_cm-1_per_GPa": 2.3, "kinetic_energy_and_motion": "Ga 94%"}, {"frequency_cm-1": 176, "symmetry": "T2u", "allowed_in": "neither Raman nor infrared", "gruneisen_parameter": 2.33, "slope_cm-1_per_GPa": 2.6, "kinetic_energy_and_motion": "Ga 58%, Rh 32%"}, {"frequency_cm-1": 176, "symmetry": "T1u", "allowed_in": "infrared", "gruneisen_parameter": 3.12, "slope_cm-1_per_GPa": 3.5, "kinetic_energy_and_motion": "Ga 62%, Rh 36%"}, {"frequency_cm-1": 179, "symmetry": "A2u", "allowed_in": "neither Raman nor infrared", "gruneisen_parameter": 1.16, "slope_cm-1_per_GPa": 1.3, "kinetic_energy_and_motion": "Ga 59%, Rh 41%"}, {"frequency_cm-1": 183, "symmetry": "T1u", "allowed_in": "infrared", "gruneisen_parameter": 2.25, "slope_cm-1_per_GPa": 2.6, "kinetic_energy_and_motion": "Rh 85%"}, {"frequency_cm-1": 189, "symmetry": "T2g", "allowed_in": "Raman", "gruneisen_parameter": 1.06, "slope_cm-1_per_GPa": 1.3, "kinetic_energy_and_motion": "Ga 79%, Hf 21%"}, {"frequency_cm-1": 200, "symmetry": "T1u", "allowed_in": "infrared", "gruneisen_parameter": 1.07, "slope_cm-1_per_GPa": 1.4, "kinetic_energy_and_motion": "Ga 71%, Hf 23%"}, {"frequency_cm-1": 202, "symmetry": "A1g", "allowed_in": "Raman", "gruneisen_parameter": 1.87, "slope_cm-1_per_GPa": 2.4, "kinetic_energy_and_motion": "Ga 99%"}, {"frequency_cm-1": 204, "symmetry": "A2u", "allowed_in": "neither Raman nor infrared", "gruneisen_parameter": 2.24, "slope_cm-1_per_GPa": 2.9, "kinetic_energy_and_motion": "Rh 58%, Ga 42%"}, {"frequency_cm-1": 229, "symmetry": "T1g", "allowed_in": "neither Raman nor infrared", "gruneisen_parameter": 1.62, "slope_cm-1_per_GPa": 2.4, "kinetic_energy_and_motion": "Ga 85%"}, {"frequency_cm-1": 229, "symmetry": "Eg", "allowed_in": "Raman", "gruneisen_parameter": 1.74, "slope_cm-1_per_GPa": 2.6, "kinetic_energy_and_motion": "Ga 100%"}, {"frequency_cm-1": 237, "symmetry": "T2g", "allowed_in": "Raman", "gruneisen_parameter": 1.74, "slope_cm-1_per_GPa": 2.7, "kinetic_energy_and_motion": "Ga 94%"}, {"frequency_cm-1": 259, "symmetry": "Eu", "allowed_in": "neither Raman nor infrared", "gruneisen_parameter": 2.26, "slope_cm-1_per_GPa": 3.8, "kinetic_energy_and_motion": "Ga 66%, Rh 34%"}, {"frequency_cm-1": 259, "symmetry": "T1u", "allowed_in": "infrared", "gruneisen_parameter": 2.18, "slope_cm-1_per_GPa": 3.6, "kinetic_energy_and_motion": "Ga 68%, Rh 31%"}, {"frequency_cm-1": 260, "symmetry": "T2u", "allowed_in": "neither Raman nor infrared", "gruneisen_parameter": 1.9, "slope_cm-1_per_GPa": 3.2, "kinetic_energy_and_motion": "Ga 66%, Rh 25%"}], "bulk_modulus_GPa": 155}, "ground_state": {"method": "r²SCAN", "program": "dft", "energy_above_hull_meV_per_atom": 46, "magnetic_order": "none"}, "notes_on_the_results": {"notes": ["If it's really a metal, free electrons largely hide the infrared lines.", "The lowest frequency is too near zero to tell whether the crystal would distort, since for such a vibration a real one under 20 cm⁻¹ can't be told from an imaginary one.", "Its harmonic spectrum, by frozen waves, has a mode of 40i cm⁻¹ at X, so the crystal may distort at 0 K, and all of this is for the undistorted structure."]}, "run_times": {"this_property": ["r²SCAN relaxation in a fixed cell, 3 runs (29 atoms, 6×6×6 k-mesh, 3 steps): 25 to 42 s each on 16 vCPUs (Intel Xeon), summing to 99 s.", "r²SCAN DFPT Γ-point phonons with their ground state, 3 runs (29 atoms, 6×6×6 k-mesh): 90 min to 2.5 h each on 32 vCPUs (Intel Xeon), summing to 5.8 h.", "Together these used 187 vCPU-hours."]}}